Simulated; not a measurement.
{"formula": "Sb2Se3", "space_group": "P2_1/c", "property": "Bader charges", "method": {"name": "r²SCAN+rVV10, with Bader's analysis of the density", "program": "our DFT code", "known_error": "In our tests on over 100 crystals, our DFT code's and VASP's mean charges of an element differed by 0.01 e in the median, and by about 0.3 e at most, in perchlorates, where our DFT code's match a calculation with all the electrons."}, "notes": ["Sites are numbered by element in the order of the structure's list, and are given only where an element's atoms differ by 0.05 e or more.", "A Bader charge is not an oxidation state: in a salt it's usually smaller, and in an alloy it also counts how the atoms share the space.", "Our own script averages the atoms' charges, and gives any maximum of the density on a bond between two like atoms of a non-metal or metalloid to those atoms.", "The values leave out spin–orbit coupling.", "The remaining notes are on the crystal's structure and ground state.", "Without spin–orbit coupling, a narrow gap in r²SCAN+rVV10 of a compound of Sb, Te, Hg or Tl can be too wide as well as too narrow."], "caution": "The crystal's structure or ground state is in some doubt; see the notes after the results.", "structure": {"cell": {"a": 4.282, "b": 10.232, "c": 13.724, "beta": 107.64}, "sites": [["Sb", "4e", 0.0932, 0.1746, 0.4886], ["Sb", "4e", 0.3639, 0.1816, 0.76], ["Se", "4e", 0.0968, 0.606, 0.6015], ["Se", "4e", 0.3455, 0.0909, 0.345], ["Se", "4e", 0.4089, 0.7021, 0.3798]], "relaxed_in": "r²SCAN+rVV10", "starting_structure": "a calculated one from the Open Quantum Materials Database"}, "values": {"mean_charges_e": {"Sb": 0.95, "Se": -0.63}, "charges_of_unlike_sites_e": {"Se1": -0.58, "Se2": -0.68, "Se3": -0.64}, "mean_basin_volumes_Å3": {"Sb": 24.8, "Se": 31.2}}, "ground_state": {"method": "r²SCAN+rVV10", "program": "our DFT code", "energy_above_hull_meV_per_atom": 25, "magnetic_order": "none"}, "notes_on_the_results": {"notes": ["The remaining notes are on the crystal's structure and ground state.", "The crystal lies 25 meV per atom above another structure of this formula, a measured one (COD 1537807) in space group Pnma, whose strongest bonds, judged by their lengths, form chains."]}, "run_times": {"this_property": ["Our DFT code, r²SCAN+rVV10 single point with Bader charges (20 atoms, 72 k-points): 24 s on 16 vCPUs (AMD EPYC)."]}}